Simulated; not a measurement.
{"title": "First ligand exchange, on hydroxylated bixbyite In₂O₃(111), with 3.4 bridging OH per nm²: AlMe₃ monomer binds at O–H and loses Me as CH₄", "sort": "first ligand exchange", "process": "Steps of this sort occur in a precursor's half-cycle of atomic layer deposition. These molecules and this surface are one of many combinations that were calculated for comparison, and need not be a working process.", "equation": "O–H* + AlMe₃ → O–AlMe₂* + CH₄", "notation": "A star marks what is bound to the surface. Me is methyl. AlMe₃ arrives as a monomer. Such compounds can form dimers or chains, and the energies leave out what it takes to part those.", "surface": "hydroxylated bixbyite In₂O₃(111), with 3.4 bridging OH per nm²", "molecules": ["AlMe₃, trimethylaluminium (TMA)", "CH₄, methane"], "series": [{"series": "on several surfaces: AlMe₃ monomer binds at X–H and loses Me as CH₄", "what_changes": "the surface", "here": "hydroxylated bixbyite In₂O₃(111), with 3.4 bridging OH per nm²"}, {"series": "on hydroxylated bixbyite In₂O₃(111), with 3.4 bridging OH per nm²: MMe₃ binds at O–H and loses Me as CH₄", "what_changes": "the central atom M", "here": "Al (monomer)"}, {"series": "on hydroxylated bixbyite In₂O₃(111), with 3.4 bridging OH per nm²: AlL₃ binds at O–H and loses L as HL", "what_changes": "the ligand L", "here": "Me (monomer)"}, {"series": "on hydroxylated bixbyite In₂O₃(111), with 3.4 bridging OH per nm²: a precursor of Al binds at O–H and loses Me as CH₄", "what_changes": "the rest of the precursor", "here": "AlMe₃ monomer"}], "method": {"slab": "The slab was cut from the bulk crystal, with 3 trilayers, of which the lowest is held. Water was split on it, at places that were sought with the learned potential PET-MAD and ranked in r²SCAN+rVV10. Its back has the same ending, which is held too. The cell has r²SCAN+rVV10's own lattice constants. For this record DFT relaxed all but the 49 held atoms of the slab's 138 (In₄₈H₁₂O₇₈), in a periodic cell of 14.32 by 14.32 Å at 120° (1.78 nm²) that is 27.5 Å high. Any DFT that went into making the slab beforehand, as for its lattice constants, was done in our DFT code, another plane-wave PAW code.", "dft": "Plane-wave PAW DFT in VASP 6.6.1, with a cutoff of 500 eV, the Γ point alone, Gaussian smearing of 0.01 eV and a dipole correction. Each gas is one molecule in a box, at the same cutoff. The PAW datasets are VASP's Al, C_GW_new, H_GW, In_d and O_GW_new, whose projectors are applied in real space on slabs. Structures were converged on r²SCAN+rVV10's own forces, to 0.03 eV/Å unless a doubt says otherwise, by our optimiser, in which a learned potential only chooses the next point, or for some of this step's minima by a preconditioned L-BFGS on DFT's forces alone. Each energy is then a single point from a fresh start, with its total moment held at a whole number. Where a closed shell on a slab had orbitals that polarise easily, or a narrow gap, a start with opposed moments was tried too, and a triplet if that won, if the gap was narrow or, in r²SCAN+rVV10, if one atom had filled and empty levels close together. A molecule with a small gap was tried at other total moments. Other methods began from r²SCAN+rVV10's moments, and on a slab kept an open shell's total. The lowest state is given, and that search can miss a lower one. The values in HSE06-D3(BJ), rev-vdW-DF2 and RPBE are such single points on r²SCAN+rVV10's structures, and not those methods' own minima or saddles. RPBE has no dispersion term, so can put a state that dispersion binds, as it does a large adsorbed molecule, far too high. Short launches in RPBE start each run, seed its spins, and print the charges of r²SCAN+rVV10's orbitals, which they then hold still. Their energies and forces, of which VASP can warn, aren't used.", "search": "Paths were searched with the potential PET-MAD (PET-MAD-S 1.6, learned from r²SCAN without spin), with D3(BJ) added. From 28 choices of reacting atoms it relaxed 309 poses with the bonds half made, tried to climb from 48 of them to saddles, and drove the bonds from 30 other starts, and found 50 paths, repeats included. The choices were of these sorts: at an OH bonded to two In, with that group's own hydrogen; at an OH bonded to three In, with that group's own hydrogen; at an OH bonded to three In, with the proton of a neighbour, an OH bonded to three In; at an OH bonded to three In, with the proton of a neighbour, an OH bonded to two In; at an OH bonded to two In, with the proton of a neighbour, an OH bonded to three In; at an O atom bonded to three In, with the proton of a neighbour, an OH bonded to two In; at an OH bonded to two In, with that group's own hydrogen, from a start that also touches an O atom bonded to four In; at an OH bonded to three In, with that group's own hydrogen, from a start that also touches an OH bonded to three In; and 2 more. A second learned potential made 183 further searches for saddles and relaxed 200 poses of the adsorbed gas. 10 of the lowest paths were then tried in DFT. The record gives one that runs downhill from the gas if there is one, and otherwise the lowest, preferring those without side reactions. Each saddle has a negative curvature in DFT, and was followed down on both sides. A lower path, or another reaction altogether, may exist. Any barrier between the gas and the path's start wasn't searched for in DFT.", "zero_point_terms": "They are harmonic, from the vibrations of 15 atoms at and around the reacting bonds, with all the others held. Each is for r²SCAN+rVV10's own states, and needn't suit a method whose value is between others. None is given for a value whose free molecule isn't wholly among those atoms. DFT's are from central differences of 0.03 Å, which soften the turning of an X–H, so that a free H₂'s or HF's reads up to about 200i cm⁻¹. "}, "known_errors": ["This sort of step missed our check against measurements. Against 4 measured apparent activation energies, of silanes with silica's OH and of water with Al–CH₃, with zero-point terms added, r²SCAN+rVV10 was off by 0.27 eV on average (31% of their mean size), and too low in 2. On the same structures the error was 0.26 eV (30%) in HSE06-D3(BJ), 0.28 eV (33%) in rev-vdW-DF2, 0.48 eV (56%) in RPBE. Of 5 differences over 0.3 eV between those cases, r²SCAN+rVV10 had the right sign in 3, and was off by 0.45 eV (55%) on average. One reference was measured in supercritical CO₂, and one is our slope through two measured rates. No barrier of a metal precursor, or on a nitride, was checked. As a rough test of energies, one molecule's ligand exchanges in r²SCAN+rVV10 released this share of a whole cycle's measured heat, which includes the film's condensation: 72% for Al₂O₃. These checks, and any counts of repeated searches, are from calculations in our DFT code, another code. On our DFT code's structures for 81 cases, VASP's barriers and energies differed from that code's by a mean 0.016 eV in r²SCAN+rVV10 (1.4% of their mean size), by 0.009 eV or less in HSE06-D3(BJ) and RPBE (under 1%), and by 0.031 eV in rev-vdW-DF2 (3%). In the 38 quickest of 64 cases that were repeated whole, r²SCAN+rVV10's values differed by a median 0.013 eV (1%). But three of those searches ended with another path or site, and had values up to fourfold, or 1.5 eV, apart.", "In 97 random steps of this kind, searched with one potential, a second search with twice the tries found a path more than 0.1 eV lower, or one with no barrier, in 16, where barriers averaged 0.9 eV. Three slower ones hadn't ended, and neither search can find a mechanism that wasn't among its routes.", "In our DFT code, a finer k-mesh moved barriers and reaction energies by under 0.01 eV on average (under 1%), and by 0.17 eV at most.", "Energies are electronic ones, extrapolated to no smearing, with no zero-point, thermal or entropy terms and no spin–orbit coupling. They hold for this slab and coverage, and the slab's size wasn't varied for this case."], "doubts": ["Some of these results are doubtful; see the notes after them."], "reacting_bonds": {"site_and_mechanism": "at an OH bonded to three In, with that group's own hydrogen, from a start that also touches an O atom bonded to three In", "bonds_to_form": ["H134–C140", "Al139–O128"], "bonds_to_break": ["O128–H134", "Al139–C140"], "pairs_that_the_search_drew_together": ["Al139–O125"]}, "outcome": "Two saddles were found on the path.", "values": [{"quantity": "barrier", "definition": "The energy of saddle 2 less that of intermediate 1. It's the path's largest rise from a minimum to a later saddle.", "eV": null}, {"quantity": "saddle's energy from the gas", "definition": "The energy of saddle 1 less that of the reactants apart. It's negative where the saddle lies below the gas's level.", "eV": {"r²SCAN+rVV10": -1.35, "HSE06-D3(BJ)": -1.28, "rev-vdW-DF2": -1.17, "RPBE": -0.12}, "agreement": "The slab's 3 methods with dispersion agree on the sign, and span 0.18 eV, or 13% of r²SCAN+rVV10's value. RPBE, without dispersion, has the same sign as r²SCAN+rVV10."}, {"quantity": "reverse barrier", "definition": "The energy of saddle 1 less that of intermediate 1. It's the largest such rise on the way back from the path's end.", "eV": {"r²SCAN+rVV10": 1.71, "HSE06-D3(BJ)": 1.84, "rev-vdW-DF2": 1.63, "RPBE": 1.76}, "agreement": "The slab's 3 methods with dispersion span 0.21 eV, or 12% of r²SCAN+rVV10's value.", "zero_point_term_to_add_eV": {"r²SCAN+rVV10": -0.11}}, {"quantity": "adsorption energy", "definition": "The energy of the adsorbed complex less that of the reactants apart. It's negative where the gas binds, before it reacts. Places near the reacting sites were searched, and DFT also began from the lowest pose of a separate search over the whole face.", "eV": {"r²SCAN+rVV10": -2.21, "HSE06-D3(BJ)": -2.22, "rev-vdW-DF2": -1.8, "RPBE": -0.5}, "agreement": "The slab's 3 methods with dispersion agree on the sign, and span 0.42 eV, or 19% of r²SCAN+rVV10's value. RPBE, without dispersion, has the same sign as r²SCAN+rVV10."}, {"quantity": "reaction energy", "definition": "The energy of the products apart less that of the reactants apart. It's negative where the step releases energy. The surface after was relaxed from this path's end, and may not be in its lowest form.", "eV": {"r²SCAN+rVV10": -2.5, "HSE06-D3(BJ)": -2.42, "rev-vdW-DF2": -2.34, "RPBE": -1.69}, "agreement": "The slab's 3 methods with dispersion agree on the sign, and span 0.16 eV, or 6% of r²SCAN+rVV10's value. RPBE, without dispersion, has the same sign as r²SCAN+rVV10."}, {"quantity": "reaction energy to the lowest product found", "definition": "The same equation's energy, to the lowest product of a separate search over sites and conformers, which a learned potential proposed and DFT relaxed. No path to that product was calculated. This case's series take this value. Its route or site, before it relaxed: at an OH bonded to three In, with that group's own hydrogen. In it O128 is bonded to Al139, In108, In105 and In115; Al139 is bonded to O128, O130, C148 and C140.", "eV": {"r²SCAN+rVV10": -3.17, "HSE06-D3(BJ)": -3.22, "rev-vdW-DF2": -2.95, "RPBE": -2.34}, "agreement": "The slab's 3 methods with dispersion agree on the sign, and span 0.27 eV, or 9% of r²SCAN+rVV10's value. RPBE, without dispersion, has the same sign as r²SCAN+rVV10."}, {"quantity": "reaction energy before anything leaves", "definition": "The energy of the path's end less that of the reactants apart.", "eV": {"r²SCAN+rVV10": -2.72, "HSE06-D3(BJ)": -2.67, "rev-vdW-DF2": -2.53, "RPBE": -1.6}, "agreement": "The slab's 3 methods with dispersion agree on the sign, and span 0.19 eV, or 7% of r²SCAN+rVV10's value. RPBE, without dispersion, has the same sign as r²SCAN+rVV10."}, {"quantity": "desorption energy of what leaves", "definition": "The energy of the products apart less that of the path's end. It includes the surface's relaxation afterwards, and no barrier to it was searched for.", "eV": {"r²SCAN+rVV10": 0.22, "HSE06-D3(BJ)": 0.25, "rev-vdW-DF2": 0.2, "RPBE": -0.09}, "agreement": "The slab's 3 methods with dispersion agree on the sign, and span 0.05 eV, or 23% of r²SCAN+rVV10's value. RPBE, without dispersion, has the opposite sign to r²SCAN+rVV10.", "zero_point_term_to_add_eV": {"r²SCAN+rVV10": -0.03}}], "rate_constants": {"about": "log₁₀ of rates in s⁻¹ over one saddle at one site, by harmonic transition-state theory. Each takes its method's energies, and r²SCAN+rVV10's quantum vibrations of the atoms that the zero-point terms cover, with those under 50 cm⁻¹ raised to that. The spread is that of the methods with dispersion. It isn't the whole error, since tunnelling, other paths, anharmonic motion and the other atoms' entropy are left out. None is given where a barrier is too low for the theory, or from a molecule that the method binds by under 3kT. They haven't been checked against measurements, and aren't rates of growth or etching.", "tables": [{"of": "Backwards from intermediate 1 over saddle 1. The molecule can desorb instead, so this doesn't rank gases by how readily they react.", "rates": [{"celsius": 100, "log10_per_second": {"r²SCAN+rVV10": -10.6, "HSE06-D3(BJ)": -12.3, "rev-vdW-DF2": -9.5, "RPBE": -11.3}, "spread_in_decades": 2.8}, {"celsius": 200, "log10_per_second": {"r²SCAN+rVV10": -6.1, "HSE06-D3(BJ)": -7.5, "rev-vdW-DF2": -5.2, "RPBE": -6.7}, "spread_in_decades": 2.3}, {"celsius": 300, "log10_per_second": {"r²SCAN+rVV10": -3.2, "HSE06-D3(BJ)": -4.3, "rev-vdW-DF2": -2.5, "RPBE": -3.6}, "spread_in_decades": 1.8}, {"celsius": 400, "log10_per_second": {"r²SCAN+rVV10": -1.1, "HSE06-D3(BJ)": -2.1, "rev-vdW-DF2": -0.5, "RPBE": null}, "spread_in_decades": 1.6}]}]}, "notes": ["Where two minima follow each other on the path, the saddle between them wasn't located. They can differ in conformation or in bonding.", "HSE06-D3(BJ)'s exact exchange is on VASP's coarser grid (PRECFOCK = Fast). "], "states": {"about": "All of these are r²SCAN+rVV10's, unless a key names another method. An atom's number is its place in the cell, and a bonded neighbour is any atom within about 1.3 times the sum of the covalent radii, which at a saddle can be a mere contact. Energies count from the surface before the step, with any arriving gas far away. An imaginary wavenumber is from DFT's curvature along a direction that the optimiser's model gave, so its size is roughly a lower limit. Stiff vibrations are the harmonic ones above 1300 cm⁻¹, of the atoms around the reacting bonds alone. A slab's gap and edges are those of the whole thin slab at its k-points, surface states and underside included, so they aren't the material's own. Where a molecule has no bound empty level, its LUMO is a state of its box. The dipole is the whole cell's, and is positive where its positive end is on top. Bader's charges are from VASP's smooth valence density, in basins that critic2 found, and in tests lay up to 0.23 e from those of our DFT code (about 6% of Si's, and 10% of H's). ", "in_order": [{"state": "the surface before the step", "is": "a minimum", "lengths_Å": {"O128–H134": 0.96}, "stiff_vibrations_per_cm": [3790], "bonded_neighbours_Å": {"O125": "In105 2.13, In112 2.14, In116 2.17", "O128": "H134 0.96, In108 2.28, In115 2.31, In105 2.43", "H134": "O128 0.96"}, "bader_charges_e": {"O125": -1.24, "O128": -1.32, "H134": 0.64}, "gap_eV": {"r²SCAN+rVV10": 1.73, "HSE06-D3(BJ)": 2.7}, "band_edges_from_the_vacuum_eV": {"r²SCAN+rVV10": {"highest_filled": -5.77, "lowest_empty": -4.03}, "HSE06-D3(BJ)": {"highest_filled": -6.47, "lowest_empty": -3.77}}, "dipole_e_Å": -0.02}, {"state": "the arriving gas", "is": "a molecule of AlC₃H₉", "lengths_Å": {"Al139–C140": 1.95}, "stiff_vibrations_per_cm": [1435, 1441, 3001, 3068, 3096], "bonded_neighbours_Å": {"Al139": "C144 1.95, C140 1.95, C148 1.95", "C140": "H143 1.09, H142 1.10, H141 1.10, Al139 1.95"}, "bader_charges_e": {"Al139": 2.25, "C140": -0.64}, "homo_lumo_gap_eV": {"r²SCAN+rVV10": 5.73, "HSE06-D3(BJ)": 6.39}}, {"state": "the adsorbed complex", "is": "a minimum off the path, the lowest that was found with the gas whole, which may lie at another site", "energy_eV": -2.21, "lengths_Å": {"Al139–C140": 1.99, "Al139–O120": 1.84, "Al139–In103": 3.03}, "stiff_vibrations_per_cm": [1454, 1470, 2972, 3048, 3067, 3786], "bonded_neighbours_Å": {"In103": "O101 2.08, O100 2.19, O97 2.21, O120 2.24, O79 2.25, C144 2.61", "O120": "Al139 1.84, In107 2.22, In103 2.24, In111 2.24", "Al139": "O120 1.84, C148 1.98, C140 1.99, C144 2.06", "C140": "H143 1.10, H142 1.10, H141 1.10, Al139 1.99"}, "bader_charges_e": {"In103": 1.89, "O120": -1.42, "Al139": 2.33, "C140": -0.63, "sum over the atoms from the gas": 0.09}, "gap_eV": {"r²SCAN+rVV10": 1.68, "HSE06-D3(BJ)": 2.52}, "dipole_e_Å": -0.34, "other_bonds_since_the_reactants": "In103–C144 and O120–Al139 formed"}, {"state": "the path's start", "is": "a minimum", "energy_eV": -1.98, "lengths_Å": {"H134–C140": 2.21, "Al139–O128": 3.9, "O128–H134": 0.97, "Al139–C140": 2.01, "Al139–O125": 1.89}}, {"state": "saddle 1", "is": "a saddle", "energy_eV": -1.35, "lengths_Å": {"H134–C140": 1.35, "Al139–O128": 3.48, "O128–H134": 1.29, "Al139–C140": 2.24, "Al139–O125": 1.81}, "angles_deg": {"O128–H134–C140": 162, "Al139–C140–H134": 82, "H134–O128–Al139": 31, "C140–Al139–O128": 49}, "imaginary_wavenumber_per_cm": 1132, "stiff_vibrations_per_cm": [1446, 1475, 1557, 2983, 3045, 3098], "bonded_neighbours_Å": {"O125": "Al139 1.81, In105 2.29, In116 2.30, In112 2.33", "O128": "In108 2.20, In105 2.23, In115 2.28", "H134": "C140 1.35", "Al139": "O125 1.81, C148 1.96, C144 1.98, C140 2.24", "C140": "H143 1.09, H142 1.10, H141 1.10, H134 1.35, Al139 2.24"}, "bader_charges_e": {"O125": -1.44, "O128": -1.25, "H134": 0.43, "Al139": 2.33, "C140": -0.56}, "gap_eV": {"r²SCAN+rVV10": 1.71, "HSE06-D3(BJ)": 2.57}, "dipole_e_Å": -0.35}, {"state": "intermediate 1", "is": "a minimum", "energy_eV": -3.06, "lengths_Å": {"H134–C140": 1.09, "Al139–O128": 4.06, "O128–H134": 3.47, "Al139–C140": 4.85, "Al139–O125": 1.82}, "bonded_neighbours_Å": {"O125": "Al139 1.82, In112 2.21, In105 2.24, In116 2.33", "O128": "In108 2.14, In115 2.16, In105 2.17", "H134": "C140 1.09", "Al139": "O125 1.82, O131 1.86, C144 1.96, C148 1.98", "C140": "H143 1.09, H134 1.09, H141 1.09, H142 1.09"}, "bader_charges_e": {"O125": -1.42, "O128": -1.23, "H134": 0.01, "Al139": 2.36, "C140": 0.02}, "gap_eV": {"r²SCAN+rVV10": 1.57, "HSE06-D3(BJ)": 2.42}, "dipole_e_Å": -0.46, "other_bonds_since_the_reactants": "O131–Al139 formed, and In111–O131 parted"}, {"state": "intermediate 2", "is": "a minimum", "energy_eV": -2.07, "lengths_Å": {"H134–C140": 1.09, "Al139–O128": 3.62, "O128–H134": 2.47, "Al139–C140": 5.45, "Al139–O125": 1.75}}, {"state": "saddle 2", "is": "a saddle", "energy_eV": -2.04, "lengths_Å": {"H134–C140": 1.09, "Al139–O128": 3.08, "O128–H134": 2.51, "Al139–C140": 4.96, "Al139–O125": 1.76}, "angles_deg": {"O128–H134–C140": 152, "Al139–C140–H134": 18, "H134–O128–Al139": 89, "C140–Al139–O128": 45}, "bonded_neighbours_Å": {"O125": "Al139 1.76, In116 2.31, In112 2.33, In105 2.37", "O128": "In108 2.18, In105 2.18, In115 2.25", "H134": "C140 1.09", "Al139": "O125 1.76, C148 1.94, C144 1.96", "C140": "H141 1.09, H142 1.09, H134 1.09, H143 1.09"}, "bader_charges_e": {"O125": -1.46, "O128": -1.26, "H134": 0.0, "Al139": 2.29, "C140": 0.03}, "gap_eV": {"r²SCAN+rVV10": 1.68, "HSE06-D3(BJ)": 2.64}, "dipole_e_Å": -0.18}, {"state": "the path's end", "is": "a minimum", "energy_eV": -2.72, "lengths_Å": {"H134–C140": 1.09, "Al139–O128": 1.86, "O128–H134": 2.56, "Al139–C140": 4.25, "Al139–O125": 1.89}, "bonded_neighbours_Å": {"O125": "Al139 1.89, In116 2.26, In105 2.28, In112 2.34", "O128": "Al139 1.86, In108 2.20, In105 2.22", "H134": "C140 1.09", "Al139": "O128 1.86, O125 1.89, C148 1.96, C144 1.99", "C140": "H141 1.09, H134 1.09, H142 1.09, H143 1.09"}, "bader_charges_e": {"O125": -1.4, "O128": -1.42, "H134": 0.0, "Al139": 2.35, "C140": -0.04}, "gap_eV": {"r²SCAN+rVV10": 1.31, "HSE06-D3(BJ)": 2.14}, "dipole_e_Å": -0.56, "other_bonds_since_the_reactants": "In115–O128 parted"}, {"state": "the surface after the step", "is": "a minimum", "lengths_Å": {"Al139–O128": 1.85, "Al139–O125": 1.9}, "bonded_neighbours_Å": {"O125": "Al139 1.90, In116 2.26, In105 2.28, In112 2.35", "O128": "Al139 1.85, In108 2.20, In105 2.23", "Al139": "O128 1.85, O125 1.90, C148 1.96, C144 1.99"}, "bader_charges_e": {"O125": -1.4, "O128": -1.42, "Al139": 2.35}, "gap_eV": {"r²SCAN+rVV10": 1.31, "HSE06-D3(BJ)": 2.13}, "band_edges_from_the_vacuum_eV": {"r²SCAN+rVV10": {"highest_filled": -5.88, "lowest_empty": -4.57}, "HSE06-D3(BJ)": {"highest_filled": -6.45, "lowest_empty": -4.32}}, "dipole_e_Å": -0.56, "other_bonds_since_the_reactants": "In115–O128 parted"}, {"state": "the leaving gas", "is": "a molecule of CH₄", "lengths_Å": {"H134–C140": 1.09}, "bonded_neighbours_Å": {"H134": "C140 1.09", "C140": "H143 1.09, H141 1.09, H142 1.09, H134 1.09"}, "bader_charges_e": {"H134": -0.03, "C140": 0.14}, "homo_lumo_gap_eV": {"r²SCAN+rVV10": 9.69, "HSE06-D3(BJ)": 10.16}}]}, "structures": {"about": "Positions in Å of the reacting groups and the atoms that hold them, with the vacuum along +z. The slab is periodic in its plane, so two bonded atoms may be printed a cell apart. The minima and saddles are r²SCAN+rVV10's.", "the path's start": "In105 5.35 9.46 14.13; In108 7.17 12.39 14.24; In112 7.30 6.23 14.48; In115 3.68 12.58 14.50; In116 8.80 9.31 14.53; O125 6.87 8.28 15.28; O128 5.46 11.44 15.39; H134 5.59 11.25 16.33; Al139 6.59 8.14 17.14; C140 6.50 10.00 17.91; H141 6.80 9.91 18.96; H142 5.48 10.41 17.96; H143 7.17 10.76 17.49; C144 8.21 7.19 17.85; H145 9.02 7.87 18.15; H146 8.65 6.38 17.25; H147 7.88 6.71 18.78; C148 4.95 7.12 17.56; H149 5.01 6.08 17.22; H150 4.81 7.09 18.65; H151 4.04 7.56 17.12", "saddle 1": "In105 5.33 9.52 14.08; In108 7.13 12.35 14.28; In112 7.30 6.23 14.47; In115 3.72 12.54 14.54; In116 8.81 9.33 14.51; O125 6.88 8.36 15.31; O128 5.49 11.35 15.35; H134 5.70 10.75 16.47; Al139 6.51 8.51 17.08; C140 5.83 10.52 17.80; H141 5.63 9.74 18.55; H142 4.96 11.17 17.93; H143 6.71 11.08 18.14; C144 8.20 8.51 18.10; H145 8.93 9.29 17.83; H146 8.72 7.54 18.02; H147 7.99 8.65 19.17; C148 5.10 7.29 17.66; H149 5.24 6.28 17.24; H150 5.07 7.19 18.75; H151 4.11 7.63 17.33", "saddle 2": "In105 5.30 9.58 14.06; In108 7.11 12.34 14.31; In112 7.31 6.22 14.47; In115 3.75 12.52 14.58; In116 8.82 9.34 14.48; O125 6.90 8.35 15.32; O128 5.49 11.32 15.35; H134 5.41 12.62 17.50; Al139 6.41 8.85 16.93; C140 5.29 13.55 18.05; H141 4.64 13.38 18.91; H142 4.84 14.30 17.40; H143 6.26 13.89 18.43; C144 7.68 9.91 17.98; H145 8.73 9.78 17.71; H146 7.59 9.65 19.04; H147 7.44 10.98 17.91; C148 4.87 8.01 17.74; H149 4.78 6.98 17.38; H150 4.93 7.99 18.83; H151 3.94 8.52 17.46", "the path's end": "In105 5.36 9.49 14.01; In108 7.16 12.30 14.31; In112 7.28 6.30 14.52; In115 3.67 12.58 14.50; In116 8.83 9.33 14.49; O125 6.91 8.46 15.32; O128 5.83 11.04 15.53; H134 5.54 12.64 17.51; Al139 6.36 9.68 16.67; C140 5.33 13.55 18.08; H141 4.67 13.30 18.92; H142 4.83 14.27 17.43; H143 6.25 13.96 18.48; C144 7.91 10.08 17.85; H145 8.93 9.83 17.52; H146 7.76 9.49 18.77; H147 7.93 11.12 18.19; C148 4.79 9.08 17.68; H149 4.94 8.10 18.16; H150 4.58 9.79 18.49; H151 3.89 9.01 17.07"}, "notes_on_the_results": {"doubts": ["Intermediate 2 lies 0.98 eV above intermediate 1. No path up to it was converged, so a higher saddle may lie there.", "At saddle 2 none of the step's own bonds is clearly forming or breaking: each is either well beyond a bond's length or little changed by the unstable mode, in which H150 moves most. So it's either a very loose saddle or that of another motion on the way, such as a group's turning. Values that rest on it are this path's, and a better path may lie lower.", "The barrier counts from intermediate 1, in which a bond has already changed, and which lies 0.85 eV below the whole adsorbed gas."]}, "run_times": ["search for the step's paths with the learned potential PET-MAD and D3(BJ), 2 runs (151 atoms): 7,659 to 10,170 s each on 16 vCPUs (AMD EPYC, Intel Xeon).", "first guesses at the step's saddles with the learned potential PET-MAD and D3(BJ), 2 runs (151 atoms): 438 to 701 s each on 16 vCPUs (AMD EPYC).", "searches for saddles and their ends with a learned potential, and not DFT, 6 runs (151 atoms): 35 to 411 s each on one shared H100.", "turning groups about their bonds, with no energies, 2 runs: 3 to 4 s each on 4 vCPUs (AMD EPYC).", "relaxations with a learned potential, and not DFT, 3 runs (146 to 151 atoms): 34 to 52 s each on one shared H100.", "checks of the proposed structures with the learned potential PET-MAD and D3(BJ), 3 runs (151 atoms): 42 to 497 s each on 8 vCPUs (AMD EPYC, Intel Xeon).", "r²SCAN+rVV10 relaxation in VASP, with the learned potential PET-MAD choosing the steps, 15 runs (138 to 151 atoms): 787 to 2,308 s each on 32 vCPUs (AMD EPYC, Intel Xeon).", "r²SCAN+rVV10 single point in VASP, after a rough start in RPBE, 22 runs (138 to 151 atoms): 484 to 1,315 s each on 32 vCPUs (AMD EPYC, Intel Xeon).", "r²SCAN+rVV10 relaxation of a molecule in VASP, with the learned potential PET-MAD choosing the steps, 4 runs (5 to 13 atoms): 89 to 1,055 s each on 8 vCPUs (AMD EPYC).", "r²SCAN+rVV10 single point of a molecule in VASP, after a rough start in RPBE, 5 runs (5 to 13 atoms): 81 to 161 s each on 8 vCPUs (AMD EPYC, Intel Xeon).", "r²SCAN+rVV10 search for saddles and their ends in VASP, with the learned potential PET-MAD choosing the steps, 2 runs (151 atoms): 73,187 to 86,597 s each on 32 vCPUs (AMD EPYC).", "search for the lowest product with the learned potential PET-MAD and D3(BJ) (151 atoms): 436 s on 16 vCPUs (Intel Xeon).", "relaxations with the learned potential PET-MAD and D3(BJ) (146 atoms): 187 s on 16 vCPUs (Intel Xeon).", "rev-vdW-DF2 single point of a molecule in VASP, after a rough start in RPBE, 3 runs (5 to 13 atoms): 29 to 67 s each on 8 vCPUs (AMD EPYC, Intel Xeon).", "RPBE single point of a molecule in VASP, after a rough start in RPBE, 3 runs (5 to 13 atoms): 16 to 40 s each on 8 vCPUs (AMD EPYC).", "HSE06-D3(BJ) single point of a molecule in VASP, after a rough start in RPBE, 3 runs (5 to 13 atoms): 19 to 89 s each on 8 vCPUs (AMD EPYC, Intel Xeon).", "rev-vdW-DF2 single point in VASP, after a rough start in RPBE, 9 runs (138 to 151 atoms): 528 to 1,430 s each on 16 vCPUs (AMD EPYC, Intel Xeon).", "RPBE single point in VASP, after a rough start in RPBE, 9 runs (138 to 151 atoms): 397 to 935 s each on 16 vCPUs (AMD EPYC, Intel Xeon).", "HSE06-D3(BJ) single point in VASP, after a rough start in RPBE, 9 runs (138 to 151 atoms): 1,528 to 2,793 s each on 32 vCPUs (AMD EPYC, Intel Xeon).", "r²SCAN+rVV10 force constants by finite differences in VASP, 10 runs (138 to 151 atoms): 10,643 to 41,274 s each on 32 vCPUs (AMD EPYC, Intel Xeon).", "r²SCAN+rVV10 force constants by finite differences in VASP, 3 runs (5 to 13 atoms): 497 to 1,793 s each on 8 vCPUs (AMD EPYC, Intel Xeon).", "r²SCAN+rVV10 relaxation in VASP, by a preconditioned L-BFGS (146 atoms): 2,403 s on 32 vCPUs (AMD EPYC).", "r²SCAN+rVV10 relaxation of a molecule in VASP, by a preconditioned L-BFGS (5 atoms): 178 s on 8 vCPUs (AMD EPYC)."]}